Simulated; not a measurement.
{"formula": "Ag3Zn6Al", "space_group": "P2_1/m", "property": "Bader charges", "method": {"name": "r²SCAN, with Bader's analysis of the density", "program": "our DFT code", "known_error": "In our tests on over 100 crystals, our DFT code's and VASP's mean charges of an element differed by 0.01 e in the median, and by about 0.3 e at most, in perchlorates, where our DFT code's match a calculation with all the electrons."}, "notes": ["Sites are numbered by element in the order of the structure's list, and are given only where an element's atoms differ by 0.05 e or more.", "A Bader charge is not an oxidation state: in a salt it's usually smaller, and in an alloy it also counts how the atoms share the space.", "Our own script averages the atoms' charges, and gives any maximum of the density on a bond between two like atoms of a non-metal or metalloid to those atoms.", "Electrons between the atoms, as in an electride, count as an atom's unless the density has a maximum there."], "structure": {"cell": {"a": 7.325, "b": 4.564, "c": 9.596, "beta": 109.34}, "sites": [["Ag", "2e", 0.0851, 0.25, 0.2311], ["Ag", "2e", 0.3014, 0.25, 0.0293], ["Ag", "2e", 0.692, 0.25, 0.626], ["Zn", "2e", 0.1048, 0.25, 0.7316], ["Zn", "2e", 0.2966, 0.25, 0.5359], ["Zn", "2e", 0.4949, 0.25, 0.3283], ["Zn", "2e", 0.4996, 0.25, 0.8289], ["Zn", "2e", 0.6939, 0.25, 0.1326], ["Zn", "2e", 0.8974, 0.25, 0.9306], ["Al", "2e", 0.8941, 0.25, 0.4309]], "relaxed_in": "r²SCAN", "starting_structure": "a calculated one from the Alexandria database"}, "values": {"mean_charges_e": {"Ag": -0.38, "Zn": 0.07, "Al": 0.72}, "charges_of_unlike_sites_e": {"Ag1": -0.39, "Ag2": -0.34, "Ag3": -0.41, "Zn1": -0.05, "Zn2": -0.07, "Zn3": 0.11, "Zn4": 0.12, "Zn5": 0.08, "Zn6": 0.22}, "mean_basin_volumes_Å3": {"Ag": 18.0, "Zn": 14.1, "Al": 12.6}}, "ground_state": {"method": "r²SCAN", "program": "our DFT code", "energy_above_hull_meV_per_atom": 18, "magnetic_order": "none"}, "run_times": {"this_property": ["Our DFT code, r²SCAN single point with Bader charges (20 atoms, 288 k-points): 41 s on 16 vCPUs (AMD EPYC)."]}}